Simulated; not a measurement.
{"formula": "C20H28CuNa2O26", "space_group": "C2/m", "property": "electric field gradients and quadrupole couplings", "method": {"name": "r²SCAN+rVV10", "program": "dft", "known_error": "In our tests on 74 crystals, none a known magnet or with a U, 83 quadrupole couplings lay typically 10% from the measured ones, but small ones can be far off, and in four salts with nearly degenerate d orbitals Fe's Mössbauer splittings were mostly 1.6 to 3 times too large."}, "notes": ["The gradients are for atoms at rest. Vzz is the tensor's principal value of largest size. A coupling is the size of eQVzz/h, for the isotope's tabulated quadrupole moment Q (Stone, IAEA, INDC(NDS)-0833, 2021). A site's number counts its element's sites in the structure's order.", "The gradients are those of the magnetic state, whose order, uneven filling of the orbitals or slight distortion can give a site a gradient or an asymmetry that the structure's symmetry forbids. Where it makes a site's atoms differ, the largest is given. An NQR line leaves out the hyperfine field of that order, which would split it.", "Our tests had no ²H. Where water or a CH₃, NH₃ or NH₄ group turns, a measured coupling is an average, and can be far smaller.", "The remaining notes are on the crystal's structure and ground state.", "r²SCAN binds monovalent Cu in oxides too weakly against divalent Cu and the metal, by about 0.1 eV for each Cu atom in our test against measurement. So it makes Cu₂O unstable against CuO and Cu, though the real one is stable.", "Without a U, the gap in r²SCAN+rVV10 of a compound with moments on an open d shell can be several times too narrow.", "r²SCAN+rVV10 can choose the wrong magnetic order, or give one to a crystal that really has none."], "caution": "Some of these results are doubtful; see the notes after them.", "values": {"sites": {"Na": {"Vzz_1e21_V_per_m2": 0.82, "asymmetry": 0.4, "isotope": "23Na", "quadrupole_coupling_size_MHz": 2.07, "highest_NQR_line_MHz": 1.06}, "Cu": {"Vzz_1e21_V_per_m2": -23.6, "asymmetry": 0.34, "Vzz_axis": "at 90° to its shortest bond (to O)", "isotope": "63Cu", "quadrupole_coupling_size_MHz": 125, "highest_NQR_line_MHz": 63.9}, "H1": {"Vzz_1e21_V_per_m2": 2.82, "asymmetry": 0.02, "isotope": "2H", "quadrupole_coupling_size_MHz": 0.195, "highest_NQR_line_MHz": 0.147}, "H2": {"Vzz_1e21_V_per_m2": 2.8, "asymmetry": 0.02, "isotope": "2H", "quadrupole_coupling_size_MHz": 0.194, "highest_NQR_line_MHz": 0.146}, "H3": {"Vzz_1e21_V_per_m2": 3.32, "asymmetry": 0.11, "isotope": "2H", "quadrupole_coupling_size_MHz": 0.23, "highest_NQR_line_MHz": 0.179}, "H4": {"Vzz_1e21_V_per_m2": 3.53, "asymmetry": 0.14, "isotope": "2H", "quadrupole_coupling_size_MHz": 0.244, "highest_NQR_line_MHz": 0.192}, "H5": {"Vzz_1e21_V_per_m2": 3.62, "asymmetry": 0.12, "isotope": "2H", "quadrupole_coupling_size_MHz": 0.25, "highest_NQR_line_MHz": 0.195}, "H6": {"Vzz_1e21_V_per_m2": 2.85, "asymmetry": 0.12, "isotope": "2H", "quadrupole_coupling_size_MHz": 0.197, "highest_NQR_line_MHz": 0.153}, "H7": {"Vzz_1e21_V_per_m2": 0.77, "asymmetry": 0.57, "isotope": "2H", "quadrupole_coupling_size_MHz": 0.053, "highest_NQR_line_MHz": 0.047}, "H8": {"Vzz_1e21_V_per_m2": 3.8, "asymmetry": 0.13, "isotope": "2H", "quadrupole_coupling_size_MHz": 0.262, "highest_NQR_line_MHz": 0.205}, "C1": {"Vzz_1e21_V_per_m2": 3.93, "asymmetry": 0.25}, "C2": {"Vzz_1e21_V_per_m2": 3.95, "asymmetry": 0.25}, "C3": {"Vzz_1e21_V_per_m2": 2.48, "asymmetry": 0.53}, "C4": {"Vzz_1e21_V_per_m2": 2.62, "asymmetry": 0.45}, "C5": {"Vzz_1e21_V_per_m2": 3.44, "asymmetry": 0.58}, "C6": {"Vzz_1e21_V_per_m2": 3.58, "asymmetry": 0.3}, "O1": {"Vzz_1e21_V_per_m2": -15.6, "asymmetry": 0.47, "isotope": "17O", "quadrupole_coupling_size_MHz": 9.66, "highest_NQR_line_MHz": 2.78}, "O2": {"Vzz_1e21_V_per_m2": -11.7, "asymmetry": 0.82, "isotope": "17O", "quadrupole_coupling_size_MHz": 7.26, "highest_NQR_line_MHz": 1.98}, "O3": {"Vzz_1e21_V_per_m2": -12.7, "asymmetry": 0.9, "isotope": "17O", "quadrupole_coupling_size_MHz": 7.85, "highest_NQR_line_MHz": 2.11}, "O4": {"Vzz_1e21_V_per_m2": -11.0, "asymmetry": 0.68, "isotope": "17O", "quadrupole_coupling_size_MHz": 6.82, "highest_NQR_line_MHz": 1.9}, "O5": {"Vzz_1e21_V_per_m2": -13.6, "asymmetry": 0.9, "isotope": "17O", "quadrupole_coupling_size_MHz": 8.43, "highest_NQR_line_MHz": 2.27}, "O6": {"Vzz_1e21_V_per_m2": 10.9, "asymmetry": 0.12, "isotope": "17O", "quadrupole_coupling_size_MHz": 6.77, "highest_NQR_line_MHz": 2.03}, "O7": {"Vzz_1e21_V_per_m2": 10.0, "asymmetry": 0.8, "isotope": "17O", "quadrupole_coupling_size_MHz": 6.21, "highest_NQR_line_MHz": 1.7}, "O8": {"Vzz_1e21_V_per_m2": -14.8, "asymmetry": 0.17, "isotope": "17O", "quadrupole_coupling_size_MHz": 9.17, "highest_NQR_line_MHz": 2.74}, "O9": {"Vzz_1e21_V_per_m2": -14.6, "asymmetry": 0.38, "isotope": "17O", "quadrupole_coupling_size_MHz": 9.02, "highest_NQR_line_MHz": 2.63}}}, "structure": {"cell": {"a": 7, "b": 20.275, "c": 10.28, "beta": 103.08}, "sites": [["Na", "4i", 0.3178, 0, 0.3288], ["Cu", "2a", 0, 0, 0], ["H", "4h", 0, 0.1271, 0.5], ["H", "4h", 0, 0.3671, 0.5], ["H", "8j", 0.0741, 0.3757, 0.0683], ["H", "8j", 0.0811, 0.1262, 0.0664], ["H", "8j", 0.0945, 0.0386, 0.7604], ["H", "8j", 0.1452, 0.4611, 0.949], ["H", "8j", 0.1915, 0.2481, 0.1625], ["H", "8j", 0.2214, 0.4618, 0.3985], ["C", "4h", 0, 0.1804, 0.5], ["C", "4h", 0, 0.3139, 0.5], ["C", "8j", 0.1052, 0.718, 0.6137], ["C", "8j", 0.1067, 0.2123, 0.6132], ["C", "8j", 0.2058, 0.3294, 0.7214], ["C", "8j", 0.2134, 0.1657, 0.7208], ["O", "4g", 0, 0.0974, 0], ["O", "4g", 0, 0.4057, 0], ["O", "4i", 0.0218, 0, 0.7789], ["O", "4i", 0.2861, 0, 0.0778], ["O", "4i", 0.3312, 0, 0.5643], ["O", "8j", 0.1935, 0.1937, 0.1655], ["O", "8j", 0.1901, 0.3111, 0.1682], ["O", "8j", 0.1929, 0.3888, 0.7013], ["O", "8j", 0.2046, 0.1056, 0.6972]], "relaxed_in": "r²SCAN+rVV10", "starting_structure": "a measured one from the Crystallography Open Database"}, "ground_state": {"method": "r²SCAN+rVV10", "program": "dft", "energy_above_hull_meV_per_atom": 95, "magnetic_order": "ferromagnetic", "kind_of_order_is_decided_in_this_method": false}, "notes_on_the_results": {"notes": ["By Löwdin's projections, Cu's d orbitals hold 9.21 electrons, and dxy + dx²−y² − (dxz + dyz)/2 − dz² is −0.72, with z along the axis of Vzz. These counts move charge from anions to cations, so they compare only between sites with like neighbours, and to about 0.03 electron. A positive imbalance makes Vzz more positive, but uneven p orbitals, which aren't counted, often outweigh it.", "Where the asymmetry is near 1, Vzz's sign and axis say little.", "The remaining notes are on the crystal's structure and ground state.", "Its volume ends 6% smaller than in the measured structure from which it began. The calculation leaves out thermal and zero-point expansion.", "The magnetic order is undecided, since the lowest states are too close to rank with confidence."]}, "run_times": {"this_property": ["r²SCAN+rVV10 single point with electric field gradients (77 atoms, 80 k-points, spin-polarised): 2.4 min on 16 vCPUs (AMD EPYC).", "r²SCAN+rVV10 single point (77 atoms, 80 k-points, spin-polarised): 2.5 min on 16 vCPUs (AMD EPYC).", "Together these used 77 vCPU-minutes."]}}